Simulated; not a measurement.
{"formula": "Na2SO4·8H2O", "space_group": "P-1", "property": "spin–orbit splittings at the band edges", "method": {"name": "r²SCAN with spin–orbit coupling", "program": "dft", "known_error": "In our tests on 11 semiconductors with no atom heavier than tellurium, r²SCAN's split-off energies were typically 5% under the measured ones (in Carrier and Wei, arXiv:cond-mat/0403409), while its gaps are usually too narrow, and its spin splittings have had only one test against measurement (Sakano et al., arXiv:1205.3005)."}, "notes": ["The bands, and so the gap, were made self-consistent with spin–orbit coupling, with no atom moved.", "The crystal has an inversion, which with time reversal keeps every level twofold, so no band's spins are split.", "Coordinates of k are in the reciprocal axes of the conventional cell.", "The remaining notes are on the crystal's structure and ground state.", "The gap in r²SCAN+rVV10 is typically 20 to 30% too narrow, by our tests."], "structure": {"cell": {"a": 7.857, "b": 8.042, "c": 8.196, "alpha": 85.75, "beta": 85.96, "gamma": 88.37}, "sites": [["Na", "1a", 0, 0, 0], ["Na", "1f", 0.5, 0, 0.5], ["Na", "2i", 0.1353, 0.5915, 0.8183], ["H", "2i", 0.0567, 0.6631, 0.508], ["H", "2i", 0.1132, 0.4024, 0.4046], ["H", "2i", 0.1252, 0.2526, 0.7129], ["H", "2i", 0.1369, 0.1176, 0.456], ["H", "2i", 0.1661, 0.9219, 0.6911], ["H", "2i", 0.1681, 0.9443, 0.391], ["H", "2i", 0.2034, 0.3094, 0.1012], ["H", "2i", 0.2502, 0.2409, 0.9345], ["H", "2i", 0.3021, 0.9147, 0.8178], ["H", "2i", 0.3084, 0.3097, 0.6407], ["H", "2i", 0.4003, 0.0918, 0.1501], ["H", "2i", 0.4178, 0.6605, 0.454], ["H", "2i", 0.4419, 0.6507, 0.9153], ["H", "2i", 0.4643, 0.9092, 0.1698], ["H", "2i", 0.4896, 0.3307, 0.3867], ["H", "2i", 0.4935, 0.4835, 0.8376], ["S", "2i", 0.2124, 0.6688, 0.204], ["O", "2i", 0.0323, 0.3116, 0.4069], ["O", "2i", 0.1075, 0.8236, 0.2147], ["O", "2i", 0.1322, 0.5499, 0.1059], ["O", "2i", 0.1837, 0.8838, 0.805], ["O", "2i", 0.1962, 0.0104, 0.48], ["O", "2i", 0.2199, 0.3226, 0.7305], ["O", "2i", 0.2286, 0.5909, 0.374], ["O", "2i", 0.2284, 0.2048, 0.0512], ["O", "2i", 0.3866, 0.7077, 0.1301], ["O", "2i", 0.4413, 0.5938, 0.8144], ["O", "2i", 0.4843, 0.2895, 0.5027], ["O", "2i", 0.4884, 0.0206, 0.2009]], "relaxed_in": "r²SCAN+rVV10", "starting_structure": "a calculated one from the Materials Project"}, "values": {"r²SCAN_gap_without_the_coupling_eV": 5.99, "r²SCAN_gap_with_the_coupling_eV": 5.99, "valence_top_at": "near k = (0, 0.33, −0.33)", "conduction_bottom_at": "Γ", "valence_spin_splitting_meV": 0, "valence_spin_splitting_coefficient_α_eV_Å": 0, "conduction_spin_splitting_meV": 0, "conduction_spin_splitting_coefficient_α_eV_Å": 0}, "ground_state": {"method": "r²SCAN+rVV10", "program": "dft", "energy_above_hull_meV_per_atom": 0, "magnetic_order": "none"}, "notes_on_the_results": {"notes": ["Without the coupling, neither edge is a threefold level that lies clear of the other bands, so no split-off energy is given."]}, "run_times": {"this_property": ["r²SCAN single point, 2 runs (62 atoms): 13 s (3×3×3 k-mesh) and 24 s (90 k-points) on 16 vCPUs (AMD EPYC).", "r²SCAN single point with band energies, 2 runs (62 atoms, 3×3×3 k-mesh): 16 s (bands at 37 k-points) and 32 s (bands at 89 k-points) on 16 vCPUs (AMD EPYC).", "r²SCAN+SOC single point with band energies (62 atoms, 3×3×3 k-mesh, with a search for the band edges over many further k-points): 41 s on 16 vCPUs (AMD EPYC).", "Together these used 34 vCPU-minutes."]}}